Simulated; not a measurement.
{"formula": "Au3SbS3", "space_group": "R3c", "property": "Mössbauer parameters", "of": {"nucleus": "121Sb"}, "method": {"name": "r²SCAN", "program": "dft", "known_error": "In our tests its isomer shifts missed 16 measured ones by 0.5 mm/s on average, and its quadrupole couplings missed 83 measured ones of various elements, three of them Sb's, by 10% in the median."}, "notes": ["The parameters are for atoms at rest. The coupling is eQVzz, for a tabulated quadrupole moment Q of −543 mb (Stone, IAEA, INDC(NDS)-0833, 2021).", "The isomer shift is against InSb, from the density at the nucleus by a straight line that is fitted to measured shifts. In our tests that line put InSb itself at +0.47 mm/s, and not at zero. How well it ranks similar crystals hasn't been tested.", "Spin–orbit coupling is left out, which can move the gradients at and beside Au and Sb. In our tests it moved some heavy elements' by next to nothing, and Bi's in Bi₂Se₃ by over half.", "The remaining notes are on the crystal's structure and ground state.", "The gap in r²SCAN is typically 20 to 30% too narrow, by our tests."], "caution": "The crystal's structure or ground state is in some doubt; see the notes after the results.", "structure": {"cell": {"a": 10.95, "c": 9.265}, "sites": [["Au", "18b", 0.0629, 0.281, 0], ["Sb", "6a", 0, 0, 0.3147], ["S", "18b", 0.2103, 0.4445, 0.8309]], "relaxed_in": "r²SCAN", "starting_structure": "a guess, made by putting other elements into another crystal's structure, and relaxing or resizing it with learned potentials"}, "values": {"sites": {"Sb": {"isomer_shift_mm_per_s": -4.67, "quadrupole_coupling_mm_per_s": 8.98, "Vzz_1e21_V_per_m2": -20.5, "asymmetry": 0, "Vzz_axis": "along c"}}}, "ground_state": {"method": "r²SCAN", "program": "dft", "energy_above_hull_meV_per_atom": 3, "magnetic_order": "none"}, "notes_on_the_results": {"notes": ["By Löwdin's projections, Sb's valence shell holds 1.84 s and 2.54 p electrons, of which the p orbital along the axis of Vzz holds 0.99 electrons, and the two across it 0.78 each on average. These counts move charge from anions to cations, so they compare only between sites with like neighbours, and to about 0.03 electron. They can explain a change of tens of percent in a gradient, but no smaller one. In a few test crystals an s electron was worth about −19 mm/s of shift, and a p electron +1.", "The remaining notes are on the crystal's structure and ground state.", "Learned potentials relaxed some other structures of this formula and put them higher, and DFT didn't calculate them, so one may still be lower."]}, "run_times": {"this_property": ["r²SCAN single point with electric field gradients (14 atoms, 144 k-points): 14 s on 4 vCPUs (AMD EPYC).", "r²SCAN single point (14 atoms, 144 k-points): 18 s on 4 vCPUs (AMD EPYC).", "Together these used 2.1 vCPU-minutes."]}}